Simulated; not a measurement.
{"formula": "Cs4Au2BiAs", "space_group": "Amm2", "property": "band gap", "method": {"name": "HSE06, without phonons or spin–orbit coupling, but for the values that name the coupling", "program": "dft", "known_error": "In our tests on 150 semiconductors to which it gave 1 to 4 eV, HSE06 missed the measured gap by 0.3 eV on average, and was up to about 1 eV too narrow in ionic ones."}, "notes": ["The change that spin–orbit coupling makes to the gap is from HSE06 made self-consistent with it.", "In our tests on 16 gaps under 4 eV, HSE06 with the coupling was 0.2 eV narrower than measured on average, and it can be 1 eV narrower in an ionic crystal.", "Coordinates of k are in the reciprocal axes of the conventional cell."], "structure": {"cell": {"a": 6.951, "b": 11.383, "c": 7.865}, "sites": [["Cs", "4d", 0, 0.1635, 0], ["Cs", "4e", 0.5, 0.1736, 0.3402], ["Au", "4c", 0.2765, 0, 0.6923], ["Bi", "2a", 0, 0, 0.4429], ["As", "2b", 0.5, 0, 0.9397]], "relaxed_in": "r²SCAN+rVV10", "starting_structure": "a calculated one from the Open Quantum Materials Database"}, "values": {"band_gap_eV": 1.54, "gap_type": "indirect", "valence_top_at": "Γ", "conduction_bottom_at": "zone-boundary point k = (0, 0.5, 0.5)", "least_direct_gap_eV": 1.68, "least_direct_gap_at": "Γ", "band_gap_with_spin_orbit_eV": 1.41, "least_direct_gap_with_spin_orbit_eV": 1.57}, "ground_state": {"method": "r²SCAN+rVV10", "program": "dft", "energy_above_hull_meV_per_atom": 3, "band_gap_eV": 1.16, "band_gap_with_spin_orbit_eV": 1.05, "magnetic_order": "none"}, "run_times": {"this_property": ["HSE06 single point with band energies, 2 runs (8 atoms, bands at 3 k-points): 18 s (48 k-points) and 29 s (3×3×3 k-mesh) on 16 vCPUs.", "HSE06+SOC single point with band energies (8 atoms, 3×3×3 k-mesh, bands at 3 k-points): 4.8 min on 16 vCPUs (Intel Xeon).", "Together these used 89 vCPU-minutes."]}}